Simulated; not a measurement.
{"formula": "Ca2ZrSe4", "space_group": "Pbam", "property": "effective masses", "method": {"name": "r²SCAN+rVV10 without spin–orbit coupling or phonons, as the bare bands' conductivity masses, averaged over each edge's carriers at 300 K", "program": "The DFT code and BoltzTraP2 26.3.1", "known_error": "In our tests against HSE06 with spin–orbit coupling, r²SCAN's mean masses were 8% off for the electrons of 12 semiconductors and 13% off for the holes of nine, which were mostly too light."}, "notes": ["A carrier's mass is the harmonic mean over directions.", "The distance to the next band is the least at one k-point, among the states within 0.1 eV of the edge.", "The remaining notes are on the crystal's structure and ground state.", "The gap in r²SCAN+rVV10 is typically 20 to 30% too narrow, by our tests."], "values": {"electron_mass_mₑ": 0.69, "electron_masses_by_direction_mₑ": {"along c": 0.28, "along a": 1.4, "along b": 9.6}, "electron_density_of_states_mass_mₑ": 1.3, "effective_density_of_conduction_states_at_300_K_per_cm3": 3.6e+19, "conduction_bottom_at": "Γ", "distance_to_the_next_conduction_band_eV": 0.0, "hole_mass_mₑ": 0.81, "hole_masses_by_direction_mₑ": {"along b": 0.65, "along c": 0.68, "along a": 1.4}, "hole_density_of_states_mass_mₑ": 0.83, "effective_density_of_valence_states_at_300_K_per_cm3": 1.9e+19, "valence_top_at": "Γ", "distance_to_the_next_valence_band_eV": 0.19}, "structure": {"cell": {"a": 7.302, "b": 12.232, "c": 4.029}, "sites": [["Ca", "4g", 0.0992, 0.3171, 0], ["Zr", "2b", 0, 0, 0.5], ["Se", "4g", 0.2413, 0.046, 0], ["Se", "4h", 0.118, 0.794, 0.5]], "relaxed_in": "r²SCAN+rVV10", "starting_structure": "a calculated one from the Alexandria database"}, "ground_state": {"method": "r²SCAN+rVV10", "program": "dft", "energy_above_hull_meV_per_atom": 53, "magnetic_order": "none"}, "run_times": {"this_property": ["r²SCAN+rVV10 single point with band energies, 6 runs (14 atoms, 24 k-points): from 11 s (bands at 36 k-points) to 31 s (bands at 320 k-points) on 16 vCPUs (AMD EPYC), summing to 2.3 min.", "BoltzTraP2, band interpolation and Boltzmann transport (14 atoms, 6 bands, 484 irreducible k-points): 14 s on 4 vCPUs (AMD EPYC).", "Together these used 38 vCPU-minutes."]}}